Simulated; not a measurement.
{"molecule": "MgH(NMe2)", "what": "The cross section and rate for the ionisation of (dimethylamido)hydridomagnesium by electrons, with its polarisability, in the gas", "formula": "C2H7MgN", "ligands": {"NMe2": "dimethylamido"}, "about": "Each species is calculated as one molecule in vacuum, in its lowest form found. Molecules are chosen to fill series, and some have never been made.", "series": ["The ions of MH(NMe2), in the gas", "The ions of Mg(NMe2)X, in the gas", "The ions of MgHX, in the gas", "The ions of MgH₂₋ₙ(NMe2)ₙ, in the gas"], "method": {"structure": "The lowest form found of the neutral, a singlet, from starts that the learned potential OrbMol-v2 proposed. It was relaxed in ωB97X-D3(BJ), in PySCF.", "cross_section": "The binary-encounter-Bethe (BEB) model of Kim and Rudd (Phys. Rev. A 50, 3954), a formula with no fitted constant, on the binding and kinetic energies of Hartree–Fock orbitals from PySCF 2.15.1. Those are in def2-TZVP. The level with the largest share (100%) of the orbital that ωB97X-D3(BJ)'s ion lacks is moved to ωB97M-V's vertical ionisation energy, as is any that lies above that, and the others keep Hartree–Fock's energies, which are often too deep. The rates depend strongly on those levels, so they're rougher than the peak. It's the total over all the ions that a collision gives, but leaves out excitation followed by autoionisation. Orbitals of like energies are listed together. Atoms beyond Ne have that basis uncontracted, and SBKJC core potentials, after Huo and Kim (Chem. Phys. Lett. 319, 576). Ionisation from those cores is left out.", "on_G₀W₀'s_levels": "The same sum, on ωB97X-D3(BJ)'s orbitals in that basis, with their binding energies from PySCF's G₀W₀ (density-fitted, by analytic continuation), and with no level moved. Each estimates a band of the photoelectron spectrum, without spin–orbit coupling, though beyond about 20 eV a real band often breaks up into satellites. Levels that DFT puts deeper than 40 eV only keep DFT's energies, and are marked so. A level's make-up is Löwdin's, in the free atoms' orbitals.", "dipole_and_polarisability": "ωB97M-V without its VV10 term, in PySCF, with all electrons in x2c-TZVPPall and diffuse functions. The polarisability is the electronic part alone, from the dipole in small static fields."}, "checks_against_measurements": ["On 13 measured peak cross sections of main-group molecules (etchants, CO2 and halides of Si, Ga, Ge and Sn), BEB on Hartree–Fock's levels is off by a mean of 1.54 Å² (20.6%), and it misses the limits that were set beforehand (20% in values, 50% in their differences, and 85% of those with the right sign). Its mean signed error is -9.8%, and its largest is 3.71 Å². Its differences between related molecules are 38% off, and 10 of the 11 that are clearly not zero have the right sign. On those 13, BEB on G₀W₀'s levels is off by 22.7%, and misses the limits too. On 7 more (alcohols, oxides of nitrogen and C2H2), which are too few to judge, the two are off by 12.5% and 20.6%, or 16.1% and 19.5% with a rough value for SiMe4.", "The rates, and the cross sections away from the peak, aren't checked.", "On 240 measured photoelectron bands up to 20 eV, of 50 small closed-shell molecules with no metal (matched in order), G₀W₀ is off by a mean of 0.24 eV (1.6%) and at most 1.0 eV, which passes the limit of 3% that was set beforehand. On 58 measured first bands of closed shells, many with heavy atoms, G₀W₀ is off by a mean of 0.15 eV (1.3%) and at most 0.5 eV, which passes the limit of 3% that was set beforehand. Radicals' aren't checked.", "On 16 measured polarisabilities (of hydrides, halides, three metallocenes and OsO4), ωB97M-V is off by a mean of 0.31 Å³ (3.6%), which passes the limit of 6% that was set beforehand, as do its trends. It had no case like this one, so this counts as unchecked."], "vertical_ionisation_energy_eV": {"ωB97M-V": 7.52, "PBE0-D3(BJ)": 7.39, "r²SCAN-D4": 7.34, "B2GP-PLYP-D3(BJ)": 7.52, "CCSD(T)": 7.6}, "Hartree–Fock_orbitals_[binding_eV,kinetic_eV,electrons]": [[8.5, 38.5, 2, "moved to the ionisation energy"], [10.6, 15.2, 2], [12.0, 32.4, 2], [13.3, 34.4, 2], [14.1, 27.4, 2], [15.6, 33.3, 2], [16.2, 25.6, 2], [16.6, 26.7, 2], [21.9, 38.8, 2], [25.2, 36.5, 2], [31.2, 45.8, 2], [305.6, 436.0, 4], [421.6, 601.9, 2]], "BEB_cross_section_Å²": {"8 eV": 0.107, "10 eV": 0.579, "12 eV": 1.23, "15 eV": 2.61, "20 eV": 5.21, "30 eV": 8.68, "50 eV": 11.2, "70 eV": 11.6, "100 eV": 11.0, "200 eV": 8.49, "500 eV": 4.87, "1000 eV": 2.92}, "its_peak": {"eV": 66, "Å²": 11.6}, "BEB_rate_coefficient_for_Maxwellian_electrons_m³_per_s": {"kT = 2 eV": {"value": 7.2e-16, "with_the_methods'_highest_and_lowest_ionisation_energies": [6.9e-16, 7.9e-16]}, "kT = 3 eV": {"value": 4.1e-15, "with_the_methods'_highest_and_lowest_ionisation_energies": [4e-15, 4.4e-15]}, "kT = 5 eV": {"value": 2.1e-14, "with_the_methods'_highest_and_lowest_ionisation_energies": [2.1e-14, 2.2e-14]}, "kT = 10 eV": {"value": 9.2e-14, "with_the_methods'_highest_and_lowest_ionisation_energies": [9.2e-14, 9.4e-14]}}, "on_G₀W₀'s_levels": {"G₀W₀_levels_[binding_eV,kinetic_eV,electrons,make-up]": [[7.8, 39.2, 2, "76% N 2p"], [10.3, 20.8, 2, "63% H 1s, 21% N 2p"], [11.3, 28.1, 2, "32% N 2p, 32% H 1s"], [12.7, 34.8, 2, "51% C 2p, 32% H 1s"], [13.5, 28.0, 2, "59% C 2p, 38% H 1s"], [14.6, 34.5, 2, "50% C 2p, 27% N 2p"], [15.0, 25.9, 2, "54% C 2p, 27% H 1s"], [15.5, 26.8, 2, "49% C 2p, 25% H 1s"], [19.6, 40.0, 2, "31% H 1s, 25% C 2p"], [22.5, 37.6, 2, "48% C 2s, 33% H 1s"], [26.7, 46.5, 2, "42% N 2s, 29% C 2s"], [279.6, 435.5, 4, "99% C 1s", "DFT's"], [390.6, 601.4, 2, "100% N 1s", "DFT's"]], "BEB_cross_section_Å²": {"8 eV": 0.0462, "10 eV": 0.479, "12 eV": 1.23, "15 eV": 2.76, "20 eV": 5.65, "30 eV": 9.41, "50 eV": 12.1, "70 eV": 12.4, "100 eV": 11.8, "200 eV": 9.04, "500 eV": 5.17, "1000 eV": 3.1}, "its_peak": {"eV": 66, "Å²": 12.4}, "BEB_rate_coefficient_for_Maxwellian_electrons_m³_per_s": {"kT = 2 eV": 6.8e-16, "kT = 3 eV": 4.2e-15, "kT = 5 eV": 2.2e-14, "kT = 10 eV": 9.9e-14}, "agreement": "Its first level, at 7.77 eV, is 3% above ωB97M-V's vertical ionisation energy. Its peak is 7% above that on Hartree–Fock's levels, and its rate at kT = 3 eV is 1% above theirs."}, "in_ωB97M-V": {"dipole_moment_D": 0.23, "mean_polarisability_Å³": 9.76}, "atoms_in_ωB97X-D3(BJ)_Å": "Mg 0.000 0.000 0.000; H 0.553 0.578 1.495; C -0.867 0.179 -2.833; N -0.619 -0.647 -1.672; C -0.908 -2.034 -1.963; H -1.916 0.125 -3.168; H -0.651 1.235 -2.625; H -0.244 -0.114 -3.695; H -1.960 -2.187 -2.259; H -0.724 -2.671 -1.090; H -0.287 -2.426 -2.786", "run_times": ["ωB97X-D3(BJ) relaxations of a neutral species, with its vibrations, and its single points in four functionals and with spin–orbit coupling, and its ions at that structure, its Hartree–Fock orbitals and its dipole in small fields, in PySCF (11 atoms): 454 s on 4 vCPUs (AMD EPYC).", "ωB97X-D3(BJ) single points of a neutral and its cation, with the neutral's Hartree–Fock orbitals and G0W0 levels, in PySCF (11 atoms): 28 s on 4 vCPUs (AMD EPYC)."]}